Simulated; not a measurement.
{"formula": "La2Ga2Al5", "space_group": "P4/mmm", "property": "electric field gradients and quadrupole couplings", "method": {"name": "r²SCAN", "program": "dft", "known_error": "In our tests on 74 crystals, 83 quadrupole couplings of various elements lay typically 10% from the measured ones, and within 25% four times in five, though small ones can be far off."}, "notes": ["The gradients are for atoms at rest. Vzz is the tensor's principal value of largest size. A coupling is the size of eQVzz/h, for the isotope's tabulated quadrupole moment Q (Stone, IAEA, INDC(NDS)-0833, 2021). A site's number counts its element's sites in the structure's order."], "caution": "Some of these results are doubtful; see the notes after them.", "values": {"sites": {"La1": {"Vzz_1e21_V_per_m2": 1.32, "asymmetry": 0.0, "isotope": "139La", "quadrupole_coupling_size_MHz": 6.57, "highest_NQR_line_MHz": 1.41}, "La2": {"Vzz_1e21_V_per_m2": 4.26, "asymmetry": 0.0, "isotope": "139La", "quadrupole_coupling_size_MHz": 21.2, "highest_NQR_line_MHz": 4.54}, "Ga": {"Vzz_1e21_V_per_m2": 0.01}, "Al1": {"Vzz_1e21_V_per_m2": 2.61, "asymmetry": 0.0, "Vzz_axis": "along c", "isotope": "27Al", "quadrupole_coupling_size_MHz": 9.24, "highest_NQR_line_MHz": 2.77}, "Al2": {"Vzz_1e21_V_per_m2": -1.74, "asymmetry": 0.09, "Vzz_axis": "along c", "isotope": "27Al", "quadrupole_coupling_size_MHz": 6.16, "highest_NQR_line_MHz": 1.84}}}, "structure": {"cell": {"a": 4.294, "c": 10.272}, "sites": [["La", "1a", 0, 0, 0], ["La", "1b", 0, 0, 0.5], ["Ga", "2h", 0.5, 0.5, 0.3809], ["Al", "1c", 0.5, 0.5, 0], ["Al", "4i", 0, 0.5, 0.2293]], "relaxed_in": "r²SCAN", "starting_structure": "a calculated one from the Alexandria database"}, "ground_state": {"method": "r²SCAN", "program": "dft", "energy_above_hull_meV_per_atom": 94, "magnetic_order": "none"}, "notes_on_the_results": {"notes": ["By Löwdin's projections, Al1's p orbital along the axis of Vzz holds 0.52 electrons, and the two across it 0.66 each on average; Al2's p orbital along the axis of Vzz holds 0.74 electrons, and the two across it 0.64 each on average. These counts move charge from anions to cations, so they compare only between sites with like neighbours, and to about 0.03 electron. In our tests an imbalance of under 0.2 electron followed the gradient poorly.", "At La1, La2 and Ga, a coarser mesh of k-points may change the gradient by up to a quarter, or by 0.04 × 10²¹ V/m² where it is small.", "At Ga the asymmetry comes out as 0.00, and 69Ga's coupling and highest NQR line as 0.054 and 0.027 MHz. Only Vzz is given as a value, and it shows only that the gradient is near zero, since in a metal so small a one may be mostly the k-mesh's noise."]}, "run_times": {"this_property": ["r²SCAN single point with electric field gradients (9 atoms, 2,048 k-points): 8 s on 16 vCPUs (AMD EPYC).", "r²SCAN single point with electric field gradients (9 atoms, 968 k-points): 17 s on 4 vCPUs (AMD EPYC).", "r²SCAN single point (9 atoms, 486 k-points): 19 s on 4 vCPUs (AMD EPYC).", "Together these used 4.5 vCPU-minutes."]}}